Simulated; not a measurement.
{"formula": "Rh2TiSn", "space_group": "I4/mmm", "property": "relaxed structure and ground state", "method": {"name": "r²SCANh", "program": "dft", "in_general": "The crystal is relaxed with density functional theory in a plane-wave PAW code, using r²SCANh, a hybrid of r²SCAN with a tenth of exact exchange, with spin. DFT starts from a learned potential's guess (PET-MAD or PET-OMat) where that lies near the starting structure, and from the starting structure too where the guess goes far. A few collinear magnetic orders are tried wherever a moment survives, and the relaxation keeps the starting symmetry unless such an order lowers it. All this is at 0 K, for perfectly ordered crystals, without zero-point energy, spin–orbit coupling, a Hubbard U or long-range dispersion forces. Here r²SCAN relaxes each crystal first and searches its magnetic orders. r²SCANh then relaxes it again on a coarser k-mesh, and its energy is corrected to the usual mesh by the change that r²SCAN shows between the two. That leaves an error of about 2 meV per atom in an insulator, and up to 20 in a metal. Where both functionals give a crystal no moments and a gap of over 0.15 eV, and r²SCAN shows that the coarser mesh displaces its structure, that is corrected in the same way."}, "notes": ["r²SCANh began from r²SCAN's result, and ran on a coarser k-mesh. Its energy is corrected to the usual mesh by the change that r²SCAN shows between the two, which in a metal leaves it uncertain by 5 to 20 meV per atom."], "values": {"volume_Å3_per_atom": 15.36, "density_g_per_cm3": 10.06, "band_gap_eV": 0.0, "magnetic_order": "none"}, "structure": {"cell": {"a": 4.104, "c": 7.295}, "sites": [["Rh", "4d", 0, 0.5, 0.25], ["Ti", "2a", 0, 0, 0], ["Sn", "2b", 0, 0, 0.5]], "relaxed_in": "r²SCANh", "starting_structure": "a calculated one from the Open Quantum Materials Database", "before_relaxation": {"space_group": "I4/mmm", "cell": {"a": 4.146, "c": 7.364}, "sites": [["Rh", "4d", 0, 0.5, 0.25], ["Ti", "2a", 0, 0, 0], ["Sn", "2b", 0, 0, 0.5]]}}, "notes_on_the_results": {"notes": ["Relaxed Rh₂TiSn: space group I4/mmm, 4 atoms in the primitive cell, 15.36 Å³ per atom, 10.06 g/cm³", "Neighbours: Rh has 4 Ti at 2.75 Å, 4 Sn at 2.75 Å and 4 Rh at 2.90 Å [cuboctahedron]. Ti has 8 Rh at 2.75 Å and 4 Sn at 2.90 Å [cuboctahedron]. Sn has 8 Rh at 2.75 Å and 4 Ti at 2.90 Å [cuboctahedron].", "Formation energy: −0.902 eV per atom, from fcc Rh (space group Fm-3m), hcp Ti (space group P6_3/mmc) and grey Sn (space group Fd-3m).", "Magnetism: no moments. No lower state with moments came from a search in r²SCAN, or from a start with high spins in r²SCANh.", "r²SCAN had relaxed the crystal to 15.51 Å³ per atom.", "Band gap (r²SCANh): none, so it is a metal."]}, "run_times": {"this_calculation": ["The learned potential PET-MAD, first guess at the structure, which DFT may not use (4 atoms): 10 s on 4 vCPUs (Intel Xeon).", "r²SCAN single point, 10 runs: from 5 s (4 atoms, 432 k-points) to 20 s (8 atoms, 300 k-points, spin-polarised, light settings) on 4 vCPUs (Intel Xeon), summing to 98 s.", "r²SCAN relaxation (4 atoms, 600 k-points, 6 steps): 10 s on 4 vCPUs (Intel Xeon).", "r²SCAN relaxation (4 atoms, 3,456 k-points, 5 steps): 8 s on 16 vCPUs (AMD EPYC).", "r²SCANh single point, 3 runs (4 atoms, 432 k-points): from 23 s to 1.9 min (spin-polarised) on 16 vCPUs, summing to 3.8 min.", "r²SCANh relaxation (4 atoms, 432 k-points, 4 steps): 2.3 min on 16 vCPUs (AMD EPYC).", "Together these used 1.8 vCPU-hours."]}}